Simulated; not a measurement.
{"formula": "MgTiAgAu", "space_group": "F-43m", "property": "Mössbauer parameters", "of": {"nucleus": "197Au"}, "method": {"name": "r²SCAN", "program": "dft", "known_error": "Those of linear gold(I) were 11 to 38% too small, and those of square-planar gold(III) up to 1.9 mm/s off, most of all where the measured one is near zero. These runs use the DFT code's usual PAW data, as the ground state did."}, "notes": ["The hyperfine field rests on the calculated magnetic order, leaves out its orbital and dipolar parts, which can be as large, and isn't given as a value. It has hardly been tested at this nucleus, and may be several times off.", "Spin–orbit coupling is left out, which can move the gradients at and beside Au. In our tests it moved some heavy elements' by next to nothing, and Bi's in Bi₂Se₃ by over half.", "The gradients are those of the magnetic state, whose order, uneven filling of the orbitals or slight distortion can give a site a gradient or an asymmetry that the structure's symmetry forbids.", "The line was fitted to shifts from −1.47 to +2.45 mm/s, so one outside that range may be further off."], "caution": "The crystal's structure or ground state is in some doubt; see the notes after the results.", "structure": {"cell": {"a": 6.497}, "sites": [["Mg", "4a", 0, 0, 0], ["Ti", "4b", 0.5, 0.5, 0.5], ["Ag", "4c", 0.25, 0.25, 0.25], ["Au", "4d", 0.75, 0.75, 0.75]], "relaxed_in": "r²SCAN", "starting_structure": "a calculated one from the Open Quantum Materials Database"}, "values": {"sites": {"Au": {"isomer_shift_mm_per_s": null, "quadrupole_splitting_mm_per_s": -0.06, "Vzz_1e21_V_per_m2": -0.53, "asymmetry": 0, "Vzz_axis": "along ⟨100⟩", "contact_hyperfine_field_T": null}}}, "ground_state": {"method": "r²SCAN", "program": "dft", "energy_above_hull_meV_per_atom": 91, "magnetic_order": "antiferromagnetic", "kind_of_order_is_decided_in_this_method": false}, "notes_on_the_results": {"notes": ["The parameters are for atoms at rest. Velocities are for the γ ray of 77.3 keV. The splitting has the sign of eQVzz, for the ground level's tabulated quadrupole moment Q of +547 mb (Stone, IAEA, INDC(NDS)-0833, 2021).", "At Au the isomer shift comes out as +5.07 mm/s.", "At Au, a coarser mesh of k-points changes the quadrupole splitting by 0.01 mm/s.", "At Au the calculation gives a contact hyperfine field of zero.", "By Löwdin's projections in the DFT code, Au's d orbitals hold 9.66 electrons, and dxy + dx²−y² − (dxz + dyz)/2 − dz² is 0.00, with z along the axis of Vzz. These counts move charge from anions to cations, so they compare only between sites with like neighbours, and to about 0.03 electron. A positive imbalance makes Vzz more positive, but uneven p orbitals, which aren't counted, often outweigh it.", "The isomer shift is against a source in Pt, from the density at the nucleus by a straight line that is fitted to the measured shifts of 12 sites. It misses those by nearly a fifth of their range, so the shift isn't given as a value.", "The structure's symmetry would allow no gradient at Au, but the magnetic order, or a distortion too slight to be shown, breaks that symmetry.", "The remaining notes are on the crystal's structure and ground state.", "The magnetic order is undecided, since the lowest states are too close to rank with confidence. Only some starts reach its moments, and DFT often gives such a metal moments that the real one lacks, so this one's may not be real."]}, "run_times": {"this_property": ["r²SCAN single point with electric field gradients (8 atoms, 2,916 k-points, spin-polarised): 3.4 min on 16 vCPUs (Intel Xeon).", "r²SCAN single point with electric field gradients on a coarser k-mesh as a check (8 atoms, 1,372 k-points, spin-polarised): 2.7 min on 4 vCPUs (Intel Xeon).", "r²SCAN single point (8 atoms, 1,728 k-points, spin-polarised): 1.7 min on 16 vCPUs (Intel Xeon).", "Together these used 93 vCPU-minutes."]}}